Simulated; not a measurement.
{"formula": "CsSmGeSe4", "space_group": "P2_12_12_1", "property": "the gap in a hybrid whose exact exchange follows the crystal's screening at every distance", "method": {"name": "a range-separated dielectric-dependent hybrid, starting from the crystal as relaxed in r²SCAN+rVV10", "program": "dft", "run_in": "DD-RSH-CAM", "in_general": "DD-RSH-CAM (Chen et al., 2018, Phys. Rev. Materials 2, 073803) has full exact exchange at short range, and at long range a share 1/ε∞, by r²SCAN. Elements beyond Ni bring spin–orbit coupling, except beside some lanthanides. Zero-point motion is omitted. On 37 semiconductors without O or Cu, at measured cells, its mean error was 0.16 eV, and plain HSE06's 0.22. Many oxides' gaps are 0.5 to 1 eV too wide. The DFT code gives the permittivity, the screening and the levels. Our own scripts fit the range, and find the band edges, taking levels between the k-mesh's points from a like hybrid of shorter range.", "caveats": ["Our PAW files hold the 4f electrons of Sm in the core, as those of a trivalent ion, so its 4f moments and levels are left out unless a method treats that shell by name."]}, "notes": ["The 4f electrons of Sm are held in the core, so this is the gap between the other bands, and any 4f level inside it is missed. The hybrid's stated error wasn't measured on such crystals.", "The DFT code can't include spin–orbit coupling with that core."], "structure": {"cell": {"a": 6.713, "b": 7.075, "c": 18.255}, "sites": [["Cs", "4a", -0.0012, 0.0085, 0.0304], ["Sm", "4a", 0.2066, 0.5165, 0.7265], ["Ge", "4a", 0.2113, 0.0186, 0.336], ["Se", "4a", 0.0541, 0.7385, 0.8568], ["Se", "4a", 0.0636, 0.5154, 0.0867], ["Se", "4a", 0.0953, 0.2574, 0.8498], ["Se", "4a", 0.1037, 0.0812, 0.2161]], "relaxed_in": "r²SCAN+rVV10", "starting_structure": "a measured one from the Crystallography Open Database"}, "values": {"band_gap_by_DD-RSH-CAM_in_eV": 3.18, "excess_of_the_least_direct_gap_over_the_band_gap_by_DD-RSH-CAM_in_eV": 0.08, "electronic_permittivity_by_r²SCAN": 5.31, "inverse_range_of_the_screening_in_Å⁻¹": 1.18}, "notes_on_the_results": {"notes": ["The DFT code calculated the crystal as relaxed in r²SCAN+rVV10, with no atom moved, and made its orbitals self-consistent in the dielectric-dependent hybrid DD-RSH-CAM. Here its share of exact exchange falls from 100% at short range to 18.8% at long range, and the rest is PBE's. The share is half way down when two electrons are 0.40 Å apart.", "The share at long range is the inverse of the electronic permittivity, which by perturbation theory in r²SCAN is 5.31, the mean of the principal values 4.36, 5.76 and 5.81.", "The inverse range, μ = 1.18 Å⁻¹, is fitted to the screening, as calculated at 1960 wavevectors in the random-phase approximation on r²SCAN's bands.", "Band gap in DD-RSH-CAM, without spin–orbit coupling: 3.18 eV, indirect, from Γ to the zone-boundary point k = (0.5, 0, 0). The least direct gap is 3.26 eV, at Γ. Here k is in the reciprocal axes of the conventional cell."]}, "run_times": {"this_calculation": ["r²SCAN DFPT permittivity and Born charges with their ground state (28 atoms, 18 k-points, 4×4×4 k-mesh for the field's response in a reduced basis): 20 min on 16 vCPUs (Intel Xeon).", "RPA@r²SCAN dielectric matrix at one q-point with its ground state (28 atoms, 2 k-points, 3,617 empty bands, 100 eV screening cutoff): 9.9 min on 16 vCPUs (Intel Xeon).", "DD-RSH-CAM single point (28 atoms, 12 k-points): 3.9 min on 32 vCPUs (AMD EPYC).", "DD-RSH-CAM's screened stand-in single point with band energies (28 atoms, 12 k-points, bands at 7 k-points): 6.8 min on 32 vCPUs (AMD EPYC).", "Together these used 14 vCPU-hours."]}}